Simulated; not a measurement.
{"formula": "V4CSe5", "space_group": "C2/m", "property": "altermagnetism and spin splitting", "method": {"name": "r²SCAN", "program": "dft", "known_error": "Its classing of a given order agreed with a second analysis for all 137 antiferromagnets in our tests, so it is as sure as the calculated order and structure."}, "notes": ["The remaining notes are on the crystal's structure and ground state.", "Without a U, r²SCAN can turn an insulating sulfide or selenide with moments into a metal, as r²SCAN did GaV₄S₈ in our tests, though most such metals had no gap in HSE06 either.", "r²SCAN can give a metal moments that are too large, or that the real one lacks, and can choose the wrong order."], "structure": {"cell": {"a": 15.929, "b": 3.331, "c": 6.926, "beta": 102.7}, "sites": [["V", "4i", 0.124, 0, 0.0642], ["V", "4i", 0.4994, 0, 0.2055], ["C", "2a", 0, 0, 0], ["Se", "2c", 0, 0, 0.5], ["Se", "4i", 0.3384, 0, 0.1625], ["Se", "4i", 0.3422, 0, 0.6725]], "relaxed_in": "r²SCAN", "starting_structure": "a calculated one from the Alexandria database"}, "values": {"is_altermagnet": false, "largest_spin_moment_within_a_sphere_μB": 1.31}, "ground_state": {"method": "r²SCAN", "program": "dft", "energy_above_hull_meV_per_atom": 181, "magnetic_order": "antiferromagnetic"}, "notes_on_the_results": {"notes": ["In the calculated order, spins are opposed in all of the V2–V2 pairs at 2.85 Å and in none at 3.33 Å. An element's sites are numbered as they come in the structure. The real crystal's pattern can be another.", "It isn't an altermagnet, since an inversion takes one spin's atoms to the other's, which makes the two spins' bands the same at every k-point. None of the orders that were searched is one."]}}